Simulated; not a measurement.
{"conductor": "Pt (fcc)", "space_group": "Fm-3m (225)", "shape": "a free-standing (111) film", "atoms_in_the_bare_cut's_repeat": "Pt10", "nominal_thickness_nm_at_PBEsol's_lattice": 2.26, "series": ["The (111) films of Pt (fcc)"], "about": "The ballistic conductance counts the channels that are open along the current, with the atoms at rest. It's the most that this perfect periodic structure could pass, with ideal contacts, and isn't a resistivity: a real line conducts far less once it's longer than a mean free path, and roughness can scatter its surface's states most.", "method": "Plane-wave PAW DFT in VASP, in PBEsol, r²SCAN, RPBE and PBEsol+SOC, at 450 eV, with the datasets Pt, about 15 Å of vacuum and no dipole correction. The structure is PBEsol's, and in r²SCAN and RPBE it's scaled evenly to that method's own bulk volume, without being relaxed again. PBEsol+SOC adds spin–orbit coupling to PBEsol's converged potential, without further self-consistency. The self-consistent run, which gives the work function, has a Gaussian smearing of 0.06 eV, and k-points that span 60 Å or more. In its fixed potential we took the bands and their slopes at 798 k-points in PBEsol, on a mesh that is 2 times as fine near the Fermi level. Our own script then continued each level linearly across its cell of that mesh, found the chemical potential at 300 K, and averaged the number of open channels over the electrons' energies. The bulk's values are calculated likewise, along the same direction. The nominal thickness is that of a layer that holds the conductor's atoms at the bulk's mean volume for an atom. The excess energy is at 0 K, over as much of the bulk crystal as its atoms make. 1 fΩ m² is 10⁻¹⁵ Ω m², and one quantum is 77.5 µS.", "structure_found_by": "It's a flat cut through the crystal. It keeps PBEsol's bulk lattice along its plane, in the shortest repeat. PBEsol relaxed all its atoms, both as cut and from a shaken start with no symmetry. The shaken one ended no lower, to within 5 meV, so PBEsol then relaxed the other. Longer repeats and other packings weren't searched, so it needn't be the lowest form, and a real film might reconstruct or break up. PBEsol's relaxation has 0.1 eV of smearing, and k-points that span 40 Å or more. With those it also tried a start with parallel moments and one with mixed signs. No moment of 0.1 μB stayed that lowers the cell by 3 meV, so the final runs start with no spin.", "tests": "Our sums gave free electrons' exact conductance within 1% in one, two and three dimensions, but they can miscount at a node or a small gap, usually upwards, unless the mesh there is very fine. Several metals' bulk conductances are within about 1% of those that a second code, our DFT code, gave by another method, and CoSi's and CuAl2's within 3%. A finer mesh moved most tested bulks' by at most about 1%. In seven films, of Cu, Ru, Mo, NiAl, MoP, CoSi and NbAs, a cutoff of 600 eV, 5 Å more vacuum, denser k-points or a finer mesh for the bands moved r²SCAN's conductance by at most 1.1%, its excess energy by 0.4% and its work function by 0.03 eV (0.7%). ", "lab_check": "The conductance hasn't been checked against measurements. The work functions missed our check, on 24 clean faces of ten elements, in films of 1.5 nm or more, against Derry, Kern and Worth's recommended values (as arXiv:1902.07811 quotes them). On average r²SCAN's were 0.28 eV (5.9%) off, PBEsol's 0.20 eV (4.2%) and RPBE's 0.41 eV (8.7%), mostly too low, where our mark was 5%. Their changes between faces were 38 to 43% off, against a mark of 35%, though about 89% had the right sign.", "results": {"PBEsol": {"ballistic_conductance_along": {"[10-1]": {"in_quanta_of_2e2_over_h_per_nm_of_width": 55.2, "per_area_of_the_cross_section_per_fOhm_m2": 1.89, "the_bulk's_per_fOhm_m2": 2.14, "over_the_bulk's": 0.884, "quanta_with_the_chemical_potential_shifted_by_eV": {"-0.2": 54.1, "-0.1": 57.0, "+0.1": 46.8, "+0.2": 39.8}, "conductivity_over_the_bulk's_if_all_states_had_one_lifetime": 0.692}, "[1-21]": {"in_quanta_of_2e2_over_h_per_nm_of_width": 53.3, "per_area_of_the_cross_section_per_fOhm_m2": 1.83, "the_bulk's_per_fOhm_m2": 2.17, "over_the_bulk's": 0.843, "quanta_with_the_chemical_potential_shifted_by_eV": {"-0.2": 52.6, "-0.1": 55.4, "+0.1": 44.8, "+0.2": 37.4}, "conductivity_over_the_bulk's_if_all_states_had_one_lifetime": 0.692}}, "density_of_states_at_the_chemical_potential_per_eV_and_atom_of_the_conductor": 2.19, "the_bulk's_density_of_states": 2.0, "work_function_eV": 5.84, "excess_energy_eV_per_atom": 0.153, "excess_energy_per_nominal_surface_J_m2": 1.84}, "r²SCAN": {"lengths_scaled_by": 1.0068, "ballistic_conductance_along": {"[10-1]": {"in_quanta_of_2e2_over_h_per_nm_of_width": 53.5, "per_area_of_the_cross_section_per_fOhm_m2": 1.82, "the_bulk's_per_fOhm_m2": 2.03, "over_the_bulk's": 0.896, "quanta_with_the_chemical_potential_shifted_by_eV": {"-0.2": 52.5, "-0.1": 55.6, "+0.1": 45.4, "+0.2": 39.1}, "conductivity_over_the_bulk's_if_all_states_had_one_lifetime": 0.709}, "[1-21]": {"in_quanta_of_2e2_over_h_per_nm_of_width": 51.6, "per_area_of_the_cross_section_per_fOhm_m2": 1.76, "the_bulk's_per_fOhm_m2": 2.06, "over_the_bulk's": 0.852, "quanta_with_the_chemical_potential_shifted_by_eV": {"-0.2": 51.1, "-0.1": 53.8, "+0.1": 43.4, "+0.2": 36.7}, "conductivity_over_the_bulk's_if_all_states_had_one_lifetime": 0.709}}, "density_of_states_at_the_chemical_potential_per_eV_and_atom_of_the_conductor": 2.16, "the_bulk's_density_of_states": 1.97, "work_function_eV": 5.77, "excess_energy_eV_per_atom": 0.141, "excess_energy_per_nominal_surface_J_m2": 1.68}, "RPBE": {"lengths_scaled_by": 1.0189, "ballistic_conductance_along": {"[10-1]": {"in_quanta_of_2e2_over_h_per_nm_of_width": 53.1, "per_area_of_the_cross_section_per_fOhm_m2": 1.78, "the_bulk's_per_fOhm_m2": 2.01, "over_the_bulk's": 0.887, "quanta_with_the_chemical_potential_shifted_by_eV": {"-0.2": 52.4, "-0.1": 55.7, "+0.1": 44.3, "+0.2": 37.3}, "conductivity_over_the_bulk's_if_all_states_had_one_lifetime": 0.693}, "[1-21]": {"in_quanta_of_2e2_over_h_per_nm_of_width": 51.2, "per_area_of_the_cross_section_per_fOhm_m2": 1.72, "the_bulk's_per_fOhm_m2": 2.04, "over_the_bulk's": 0.844, "quanta_with_the_chemical_potential_shifted_by_eV": {"-0.2": 50.9, "-0.1": 54.0, "+0.1": 42.4, "+0.2": 34.9}, "conductivity_over_the_bulk's_if_all_states_had_one_lifetime": 0.693}}, "density_of_states_at_the_chemical_potential_per_eV_and_atom_of_the_conductor": 2.39, "the_bulk's_density_of_states": 2.21, "work_function_eV": 5.54, "excess_energy_eV_per_atom": 0.11, "excess_energy_per_nominal_surface_J_m2": 1.28}, "PBEsol+SOC": {"ballistic_conductance_along": {"[10-1]": {"in_quanta_of_2e2_over_h_per_nm_of_width": 45.3, "per_area_of_the_cross_section_per_fOhm_m2": 1.55, "the_bulk's_per_fOhm_m2": 1.76, "over_the_bulk's": 0.881, "quanta_with_the_chemical_potential_shifted_by_eV": {"-0.2": 47.4, "-0.1": 49.0, "+0.1": 39.5, "+0.2": 36.3}, "conductivity_over_the_bulk's_if_all_states_had_one_lifetime": 0.728}, "[1-21]": {"in_quanta_of_2e2_over_h_per_nm_of_width": 43.8, "per_area_of_the_cross_section_per_fOhm_m2": 1.5, "the_bulk's_per_fOhm_m2": 1.77, "over_the_bulk's": 0.846, "quanta_with_the_chemical_potential_shifted_by_eV": {"-0.2": 46.0, "-0.1": 47.2, "+0.1": 37.9, "+0.2": 34.5}, "conductivity_over_the_bulk's_if_all_states_had_one_lifetime": 0.728}}, "density_of_states_at_the_chemical_potential_per_eV_and_atom_of_the_conductor": 1.85, "the_bulk's_density_of_states": 1.74}}, "agreement_on_the_conductance_per_area": {"[10-1]": {"range_across_methods_as_percent_of_their_mean": 19, "it_is": "below the bulk's in every method"}, "[1-21]": {"range_across_methods_as_percent_of_their_mean": 19, "it_is": "below the bulk's in every method"}}, "inside_the_film": {"about": "In PBEsol. The shares of the conductance along [10-1] weigh each state by its projections on the atoms' spheres, which favour d orbitals.", "layers": 10, "spacings_of_the_top_layers_in_the_bulk_and_here_A": [[2.262, 2.276], [2.262, 2.248], [2.262, 2.252]], "percent_of_the_conductance_by_layer_from_the_top": [["Pt", 9.7], ["Pt", 10.9], ["Pt", 10.0], ["Pt", 9.8], ["Pt", 9.6], ["Pt", 9.6], ["Pt", 9.8], ["Pt", 10.0], ["Pt", 10.9], ["Pt", 9.7]]}, "structure_in_PBEsol": {"repeat_A": [[2.7698, 0.0, 0.0], [1.3849, 2.3988, 0.0]], "currents'_directions": {"[10-1]": [1.0, 0.0, 0.0], "[1-21]": [0.0, -1.0, 0.0]}, "atoms_A": [["Pt", 0.0, 0.0, 7.536], ["Pt", 2.77, 1.599, 9.812], ["Pt", 1.385, 0.8, 12.06], ["Pt", 0.0, 0.0, 14.311], ["Pt", 2.77, 1.599, 16.569], ["Pt", 1.385, 0.8, 18.831], ["Pt", 0.0, 0.0, 21.089], ["Pt", 2.77, 1.599, 23.34], ["Pt", 1.385, 0.8, 25.588], ["Pt", 0.0, 0.0, 27.864]]}, "run_times": ["PBEsol relaxation of a bulk crystal, in VASP, 2 runs (1 atoms): 8 to 11 s each on 16 vCPUs (AMD EPYC).", "PBEsol bands of a bulk crystal, in VASP (1 atoms): 111 s on 16 vCPUs (AMD EPYC).", "r²SCAN relaxation of a bulk crystal, in VASP, 2 runs (1 atoms): 14 to 28 s each on 16 vCPUs (AMD EPYC).", "r²SCAN bands of a bulk crystal, in VASP (1 atoms): 319 s on 16 vCPUs (AMD EPYC).", "RPBE relaxation of a bulk crystal, in VASP, 2 runs (1 atoms): 6 to 22 s each on 16 vCPUs (AMD EPYC).", "RPBE bands of a bulk crystal, in VASP (1 atoms): 39 s on 16 vCPUs (AMD EPYC).", "PBEsol bands with spin–orbit coupling of a bulk crystal, in VASP (1 atoms): 564 s on 16 vCPUs (AMD EPYC).", "PBEsol relaxation of a film, in VASP, 3 runs (10 atoms): 60 to 886 s each on 16 vCPUs (Intel Xeon).", "PBEsol single point of a film, in VASP, 2 runs (10 atoms): 187 to 248 s each on 16 vCPUs (AMD EPYC, Intel Xeon).", "PBEsol bands of a film, in VASP (10 atoms): 1,408 s on 16 vCPUs (AMD EPYC).", "PBEsol single point of a bulk crystal, in VASP (1 atoms): 41 s on 16 vCPUs (AMD EPYC).", "r²SCAN bands of a film, in VASP (10 atoms): 2,744 s on 16 vCPUs (AMD EPYC).", "r²SCAN single point of a bulk crystal, in VASP (1 atoms): 48 s on 16 vCPUs (AMD EPYC).", "RPBE bands of a film, in VASP (10 atoms): 1,462 s on 16 vCPUs (AMD EPYC).", "RPBE single point of a bulk crystal, in VASP (1 atoms): 27 s on 16 vCPUs (Intel Xeon).", "PBEsol bands with spin–orbit coupling of a film, in VASP (10 atoms): 5,965 s on 16 vCPUs (AMD EPYC)."]}